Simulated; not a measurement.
{"formula": "K2Pb(OH)6", "space_group": "R-3", "property": "point defect", "of": {"defect": "interstitial H"}, "method": {"name": "DD-RSH-CAM supercell at one k-point, with the atoms held where r²SCAN left them after a search in PBEsol, and corrected for its size", "program": "VASP 6.6.1, with our DFT code for the band gap and the permittivities, and pydefect 0.10.1 for the correction"}, "notes": ["Charges from +1 to −1 were calculated, in a supercell of 105 atoms whose images lie 11.0 Å apart. There, at one mean-value k-point, away from Γ, VASP relaxed ten defect structures with PBEsol, and then, with r²SCAN, the best at each charge that the defect held. A relaxation stops, often at its first step in the second functional, once it is predicted to gain under 4 meV more in the first or 8 meV in the second, and that gain is counted. One that runs out of steps may have up to 50 meV left. The size correction (after Kumagai and Oba) uses a static permittivity of 7.0 to 7.9 by axis.", "VASP then ran DD-RSH-CAM on four of the defect's structures and on the perfect cell, with the atoms held. Those are the states that were stable in r²SCAN or might become so, and the hybrid hasn't tested any other charge. The valence-band top is the perfect cell's highest level, moved by r²SCAN's step from its k-point to the true top, and the gap of 6.0 eV is DD-RSH-CAM's by our DFT code. These values leave out spin–orbit coupling, which hardly changes the ground state's gap. DD-RSH-CAM's share of exact exchange falls from 100% at short range to 34% at long range, which is the inverse of the crystal's electronic permittivity, and is half way between at 0.4 Å.", "Only its likeliest places were calculated, so a lower one may have been missed. Only the nearest neighbours are listed, so longer bonds may be left out.", "In our tests on nine oxides of Zn, Cd or main-group metals, DD-RSH-CAM's gap was always wider than the measured one, by 0.7 eV on average. So this gap may be too wide, and levels may lie nearer one edge or both than is given.", "The remaining notes are on the crystal's structure and ground state.", "The gap in r²SCAN is typically 20 to 30% too narrow, by our tests."], "caution": "Some of these results are doubtful; see the notes after them.", "values": {"host_band_gap_eV": 5.97, "stable_charges": [1, -1], "transition_levels": [{"charges": "+1/-1", "above_valence_band_eV": 4.64, "below_conduction_band_eV": 1.33}]}, "structure": {"cell": {"a": 6.641, "c": 12.839}, "sites": [["K", "6c", 0, 0, 0.2875], ["Pb", "3a", 0, 0, 0], ["O", "18f", 0.0293, 0.4472, 0.762], ["H", "18f", 0.0018, 0.449, 0.1953]], "relaxed_in": "r²SCAN", "starting_structure": "a calculated one from the Materials Project"}, "ground_state": {"method": "r²SCAN", "program": "our DFT code", "energy_above_hull_meV_per_atom": 0, "magnetic_order": "none"}, "notes_on_the_results": {"notes": ["As the Fermi level rises through the gap, the defect's charge goes from +1 to −1. (+1/−1) lies 4.64 eV above the valence-band top and 1.33 eV below the conduction-band bottom. It takes more than one electron at once (negative U), and there the charge 0 lies 0.30 eV higher.", "Counting from the valence-band top, the study from r²SCAN's energies, in HSE06's gap of 3.8 eV, has (+1/0) at 2.59 eV; (0/−1) unsettled at 3.50 eV. That puts (+1/0) 1.20 eV below HSE06's conduction-band bottom. That study's energy at a charge of 0 isn't plain r²SCAN's, whose self-interaction tends to spread a carrier. The trapped electron's energy is taken from its orbital, as calculated in the same structure without that carrier. Not all of that study's levels are settled.", "At a charge of +1, it has 1 O at 0.97 Å, and one H atom has moved 0.8 Å away from it. At a charge of −1, it has 1 O at 0.99 Å, and one O atom has moved 0.9 Å towards it.", "At a charge of +1, DD-RSH-CAM leaves a force of 1.7 eV/Å, net of any in the perfect cell, on an atom, so that state might gain up to some tenths of an eV by relaxing. With self-interaction taken out, the study in r²SCAN traps an electron 1.20 eV from the conduction-band bottom, at a charge of 0. Methods can differ by half an eV or more on such a carrier, even on one structure."], "on_the_method": {"known_error": "This sort of defect wasn't checked systematically, but donors' levels deeper than 0.1 eV were 0.4 eV from measured ones on average, and anion vacancies' 0.2 eV."}}, "run_times": {"this_property": ["Our DFT code, r²SCAN DFPT permittivity and Born charges with their ground state (15 atoms, 80 k-points, further k-points of its own for the field's response): 10 s on 16 vCPUs (AMD EPYC).", "Our DFT code, RPA@r²SCAN dielectric matrix at one q-point with its ground state (15 atoms, 4 k-points, 682 empty bands, 150 eV screening cutoff): 8 s on 16 vCPUs (Intel Xeon).", "Our DFT code, DD-RSH-CAM single point (15 atoms, 4×4×4 k-mesh): 28 s on 16 vCPUs (Intel Xeon).", "Our DFT code, DD-RSH-CAM's screened stand-in single point with band energies (15 atoms, 4×4×4 k-mesh, bands at 1 k-point): 39 s on 16 vCPUs (Intel Xeon).", "Our DFT code, r²SCAN single point (15 atoms, 4×4×4 k-mesh): 5 s on 4 vCPUs (Intel Xeon).", "Our DFT code, HSE06 single point (15 atoms, 4×4×4 k-mesh): 23 s on 16 vCPUs (Intel Xeon).", "Our DFT code, r²SCAN single point with band energies (15 atoms, 5×5×5 k-mesh, bands at 4 k-points): 9 s on 4 vCPUs (Intel Xeon).", "Our DFT code, r²SCAN DFPT Γ-point phonons, permittivity and Born charges with their ground state (15 atoms, 80 k-points, further k-points of its own for the field's response): 22 s on 16 vCPUs (AMD EPYC).", "pydefect, finite-size charge corrections, 24 runs: 1 to 4 s each on 4 vCPUs, summing to 63 s.", "Its runs, timed or not, include those on the perfect crystal, and the semilocal search for the defect's structures."]}}